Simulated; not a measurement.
{"formula": "RbH2TeCl8", "space_group": "P-1", "property": "electric field gradients and quadrupole couplings", "method": {"name": "r²SCAN+rVV10", "program": "dft", "known_error": "In our tests on 74 crystals, 83 quadrupole couplings of various elements lay typically 10% from the measured ones, and within 25% four times in five, though small ones can be far off."}, "notes": ["The gradients are for atoms at rest. Vzz is the tensor's principal value of largest size. A coupling is the size of eQVzz/h, for the isotope's tabulated quadrupole moment Q (Stone, IAEA, INDC(NDS)-0833, 2021). A site's number counts its element's sites in the structure's order.", "Spin–orbit coupling is left out, which can move the gradients at and beside Te. In our tests it moved some heavy elements' by next to nothing, and Bi's in Bi₂Se₃ by over half.", "Our tests had no ²H."], "caution": "Some of these results are doubtful; see the notes after them.", "structure": {"cell": {"a": 6.253, "b": 6.162, "c": 9.08, "alpha": 76.36, "beta": 78.49, "gamma": 76.81}, "sites": [["Rb", "1a", 0, 0, 0], ["H", "2i", 0.4638, 0.7029, 0.2615], ["Te", "1b", 0, 0, 0.5], ["Cl", "2i", 0.1667, 0.2193, 0.2568], ["Cl", "2i", 0.1051, 0.2393, 0.6435], ["Cl", "2i", 0.3532, 0.7305, 0.5149], ["Cl", "2i", 0.5224, 0.693, 0.117]], "relaxed_in": "r²SCAN+rVV10", "starting_structure": "a calculated one from the Alexandria database"}, "values": {"sites": {"Rb": {"Vzz_1e21_V_per_m2": -4.63, "asymmetry": 0.75, "isotope": "87Rb", "quadrupole_coupling_size_MHz": 15.0, "highest_NQR_line_MHz": 8.14}, "H": {"Vzz_1e21_V_per_m2": 2.22, "asymmetry": 0.02, "isotope": "2H", "quadrupole_coupling_size_MHz": 0.154, "highest_NQR_line_MHz": 0.116}, "Te": {"Vzz_1e21_V_per_m2": 1.97, "asymmetry": 0.59}, "Cl1": {"Vzz_1e21_V_per_m2": 23.8, "asymmetry": 0.05, "Vzz_axis": "towards a neighbouring Te", "isotope": "35Cl", "quadrupole_coupling_size_MHz": 47.1, "highest_NQR_line_MHz": 23.6}, "Cl2": {"Vzz_1e21_V_per_m2": 24.2, "asymmetry": 0.06, "Vzz_axis": "towards a neighbouring Te", "isotope": "35Cl", "quadrupole_coupling_size_MHz": 47.8, "highest_NQR_line_MHz": 23.9}, "Cl3": {"Vzz_1e21_V_per_m2": 26.5, "asymmetry": 0.17, "Vzz_axis": "towards a neighbouring Te", "isotope": "35Cl", "quadrupole_coupling_size_MHz": 52.3, "highest_NQR_line_MHz": 26.3}, "Cl4": {"Vzz_1e21_V_per_m2": 28.8, "asymmetry": 0.09, "Vzz_axis": "towards a neighbouring H", "isotope": "35Cl", "quadrupole_coupling_size_MHz": 56.9, "highest_NQR_line_MHz": 28.5}}}, "ground_state": {"method": "r²SCAN+rVV10", "program": "dft", "energy_above_hull_meV_per_atom": 51, "magnetic_order": "none"}, "notes_on_the_results": {"notes": ["By Löwdin's projections, Cl2's p orbital along the axis of Vzz holds 1.52 electrons, and the two across it 1.95 each on average; Cl3's p orbital along the axis of Vzz holds 1.48 electrons, and the two across it 1.93 each on average; Cl4's p orbital along the axis of Vzz holds 1.41 electrons, and the two across it 1.98 each on average. These counts move charge from anions to cations, so they compare only between sites with like neighbours, and to about 0.03 electron. In our tests such counts followed large changes of a gradient, but not always those of about 10%.", "At Rb, H and Te, a coarser mesh of k-points may change the gradient by up to a quarter, or by 0.04 × 10²¹ V/m² where it is small.", "The remaining notes are on the crystal's structure and ground state.", "The crystal's relaxation moved far from the starting structure.", "The ground state's Fermi level lies about 0.2 eV above a gap of about 0.8 eV, with 1 electron between them for every 12 atoms, and about 0.2 eV below a gap of about 3.1 eV, with 1 hole between them for every 12 atoms.", "By the formula's charges, its Te has a partly filled s shell, so in the real crystal those ions may split into two valences and open a gap. In our tests BaBiO₃, SrBiO₃ and BiO₂ were metals with one Bi site, but had gaps in lower forms with two."]}, "run_times": {"this_property": ["r²SCAN+rVV10 single point with electric field gradients, 2 runs (12 atoms): 27 s (315 k-points) and 33 s (660 k-points) on 16 vCPUs (Intel Xeon).", "r²SCAN+rVV10 single point (12 atoms, 315 k-points): 46 s on 16 vCPUs (Intel Xeon).", "Together these used 28 vCPU-minutes."]}}